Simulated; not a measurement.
{"formula": "La4Ni2Hg3", "space_group": "P2/m", "property": "electric field gradients and quadrupole couplings", "method": {"name": "r²SCAN", "program": "our DFT code", "known_error": "These runs use's own PAW data, which differ from the ground state's."}, "notes": ["The gradients are for atoms at rest. Vzz is the tensor's principal value of largest size. A coupling is the size of eQVzz/h, for the isotope's tabulated quadrupole moment Q (Stone, IAEA, INDC(NDS)-0833, 2021). A site's number counts its element's sites in the structure's order.", "Spin–orbit coupling is left out, which can move the gradients at and beside Hg. In our tests it moved some heavy elements' by next to nothing, and Bi's in Bi₂Se₃ by over half."], "caution": "Some of these results are doubtful; see the notes after them.", "structure": {"cell": {"a": 7.651, "b": 3.804, "c": 8.256, "beta": 107.73}, "sites": [["La", "2m", 0.0871, 0, 0.717], ["La", "2m", 0.3942, 0, 0.1945], ["Ni", "2n", 0.3452, 0.5, 0.8974], ["Hg", "1b", 0, 0.5, 0], ["Hg", "2n", 0.2998, 0.5, 0.5071]], "relaxed_in": "r²SCAN", "starting_structure": "a guess, made by putting other elements into another crystal's structure, and relaxing or resizing it with learned potentials"}, "values": {"sites": {"La1": {"Vzz_1e21_V_per_m2": 7.51, "asymmetry": 0.15, "isotope": "139La", "quadrupole_coupling_size_MHz": 37.4, "highest_NQR_line_MHz": 7.99}, "La2": {"Vzz_1e21_V_per_m2": -4.14, "asymmetry": 0.07, "isotope": "139La", "quadrupole_coupling_size_MHz": 20.6, "highest_NQR_line_MHz": 4.42}, "Ni": {"Vzz_1e21_V_per_m2": 6.08, "asymmetry": 0.21, "isotope": "61Ni", "quadrupole_coupling_size_MHz": 23.8, "highest_NQR_line_MHz": 12.0}, "Hg1": {"Vzz_1e21_V_per_m2": -23.8, "asymmetry": 0.23, "Vzz_axis": "along a", "isotope": "201Hg", "quadrupole_coupling_size_MHz": 223, "highest_NQR_line_MHz": 112}, "Hg2": {"Vzz_1e21_V_per_m2": 15.5, "asymmetry": 0.46, "Vzz_axis": "along b", "isotope": "201Hg", "quadrupole_coupling_size_MHz": 145, "highest_NQR_line_MHz": 74.8}}}, "ground_state": {"method": "r²SCAN", "program": "our DFT code", "energy_above_hull_meV_per_atom": 0, "magnetic_order": "none"}, "notes_on_the_results": {"notes": ["The gradient at Ni is less sure than the known error says. In our repeats of gradients over 0.3 × 10²¹ V/m² that passed our other checks, our DFT code's and VASP's sizes differed by over a quarter at 17 of 48 sites of Ni, against 4% of the sites of most other elements.", "At La1, La2 and Ni, a coarser mesh of k-points may change the gradient by up to a quarter, or by 0.04 × 10²¹ V/m² where it is small.", "We haven't compared a gradient at Hg1 and Hg2 with measurement, so the known error doesn't cover it."]}, "run_times": {"this_property": ["Our DFT code, r²SCAN single point with electric field gradients (9 atoms, 1,728 k-points): 49 s on 16 vCPUs (Intel Xeon).", "Our DFT code, r²SCAN single point with electric field gradients on a coarser k-mesh as a check (9 atoms, 840 k-points): 91 s on 4 vCPUs (Intel Xeon).", "Together these used 19 vCPU-minutes."]}}